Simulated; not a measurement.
{"formula": "Mn2VGa", "space_group": "Fm-3m", "property": "relaxed structure and ground state", "method": {"name": "r²SCAN+rVV10", "program": "dft", "in_general": "The crystal is relaxed with density functional theory in a plane-wave PAW code, using r²SCAN+rVV10, with spin. That is r²SCAN, a meta-GGA functional, with the nonlocal rVV10 term for dispersion forces. DFT starts from a learned potential's guess (PET-MAD or PET-OMat) where that lies near the starting structure, and from the starting structure too where the guess goes far. A few collinear magnetic orders are tried wherever a moment survives, and the relaxation keeps the starting symmetry unless such an order lowers it. All this is at 0 K, for perfectly ordered crystals, without zero-point energy, spin–orbit coupling or a Hubbard U.", "caveats": ["In our tests, without rVV10, r²SCAN made most magnetic metals' net moments too large, a few by over half. A weak moment can be several times too large, and even a large one may not be real."]}, "notes": ["In our tests, without rVV10, r²SCAN made most magnetic metals' net moments too large, a few by over half. A weak moment can be several times too large, and even a large one may not be real."], "values": {"volume_Å3_per_atom": 13.65, "density_g_per_cm3": 7.01, "formation_energy_eV_per_atom": -0.323, "cohesive_energy_eV_per_atom": 4.05, "band_gap_eV": 0.0, "magnetic_order": "ferrimagnetic", "net_spin_moment_μB_per_formula_unit": 4.4, "largest_atomic_spin_moment_μB": 3.33}, "structure": {"cell": {"a": 6.023}, "sites": [["Mn", "8c", 0.25, 0.25, 0.25], ["V", "4a", 0, 0, 0], ["Ga", "4b", 0.5, 0.5, 0.5]], "relaxed_in": "r²SCAN+rVV10", "starting_structure": "a calculated one from the Materials Project", "before_relaxation": {"space_group": "Fm-3m", "cell": {"a": 6.058}, "sites": [["Mn", "8c", 0.25, 0.25, 0.25], ["V", "4a", 0, 0, 0], ["Ga", "4b", 0.5, 0.5, 0.5]]}}, "notes_on_the_results": {"notes": ["Relaxed Mn₂VGa: space group Fm-3m, 4 atoms in the primitive cell, 13.65 Å³ per atom, 7.01 g/cm³", "Neighbours: Mn has 4 Ga at 2.61 Å, 4 V at 2.61 Å and 6 Mn at 3.01 Å. V has 8 Mn at 2.61 Å and 6 Ga at 3.01 Å. Ga has 8 Mn at 2.61 Å and 6 V at 3.01 Å.", "Formation energy: −0.323 eV per atom, from antiferromagnetic δ-Mn (space group Im-3m, lower in r²SCAN+rVV10 than its usual form), bcc V (space group Im-3m) and α-Ga (space group Cmce).", "Magnetism: ferrimagnetic, with a net moment of 4.40 μB per formula unit (μ₀M = 0.939 T). Spins are opposed in all of the Mn–V pairs at 2.61 Å and in none of the Mn–Mn pairs at 3.01 Å. The moments within atomic spheres, whose radii are about 0.4 of each atom's shortest bond and so grow with it, are Mn 3.33, V −1.96, Ga −0.04 μB.", "This is the lowest state found from eight collinear starts. On the structure relaxed from parallel spins, rougher runs with fewer k-points give the states these energies in meV per Mn or V atom, by the share of pairs that are opposed: this order (all of Mn–V at 2.61 Å and none of Mn–Mn at 3.01 Å), 0; 3/4 of Mn–V at 2.61 Å and half of Mn–Mn at 3.01 Å (1.2 μB on V), +169; 2/3 of Mn–Mn at 3.01 Å (no moment on V), +236. Some spins of a parallel start turned over by themselves, so there is no relaxed parallel state to compare with. The list leaves out further states, from +321 up.", "Band gap (r²SCAN+rVV10): none, so it is a metal. The density of states at the Fermi level, averaged over about 0.1 eV, is 0.48 per eV per atom. Its spin polarisation is 1%, in favour of the minority spin."]}, "run_times": {"this_calculation": ["r²SCAN+rVV10 single point, 2 runs (spin-polarised): 11 s (4 atoms, 6×6×6 k-mesh) and 24 s (8 atoms, 256 k-points, light settings) on 4 vCPUs (Intel Xeon).", "r²SCAN+rVV10 relaxation (4 atoms, 9×9×9 k-mesh, spin-polarised, 5 steps): 20 s on 4 vCPUs (Intel Xeon).", "r²SCAN+rVV10 relaxation, 2 runs (spin-polarised): 8 s (8 atoms, 392 k-points, 9 steps) and 11 s (4 atoms, 16×16×16 k-mesh, 5 steps) on 16 vCPUs (AMD EPYC).", "r²SCAN+rVV10 single point, 7 runs (spin-polarised, light settings): from 5 s (4 atoms, 8×8×8 k-mesh) to 12 s (8 atoms, 256 k-points) on 4 vCPUs, summing to 62 s.", "r²SCAN+rVV10 single point (8 atoms, 864 k-points, spin-polarised): 7 s on 16 vCPUs (AMD EPYC).", "r²SCAN+rVV10 single point with band energies (4 atoms, 16×16×16 k-mesh, bands at 145 k-points, spin-polarised): 17 s on 4 vCPUs (Intel Xeon).", "Together these used 16 vCPU-minutes."]}}